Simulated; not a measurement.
{"series": "Core levels of the products of the adsorption of oxidants on Si(110), with one H on each top Si atom", "what_changes": "the oxidant", "about": "These values are gathered from the members' own records, and the series may have further members that aren't given here. A pair of members is compared in the methods that have both. The methods disagree on it if two put it in opposite orders, each by more than any stated margin, and it's otherwise too close to tell if one is within that margin. Signs are counted likewise. A percentage is null where the mean size is within the margin. Agreement between methods doesn't show that they're right.", "quantities": [{"quantity": "O 1s binding energy from the clean face's vacuum level, in eV", "methods_and_checks": ["Plane-wave PAW DFT in VASP 6.6.1, as the difference of total energies with and without a core hole, corrected on a surface for the hole's periodic images. Each functional takes the same structure, which r²SCAN+rVV10 in our DFT code relaxed, mostly from a learned potential's proposal. Each element's binding energies are tied to one measured line, so the functionals' agreement on their size shows little, and it's their changes between members that test them. The runs have a frozen core, and on our test molecules r²SCAN's 2p shifts of Al, Si, P and S were on average 6 to 7% larger than all-electron PySCF's, by up to 0.6 eV, and some metals' were off by as large a share or more. A small shift whose initial- and final-state parts nearly cancel can be off by a larger one. A member with unlike atoms of an element gives the sort that its note names. Unless the quantity names an element, that atom can be of another element from one member to the next, as the one that binds comes first. Outside metals each face has its own zero, its vacuum level, so a change of binding energy between faces includes that of their potentials, and spectra wouldn't show it as it stands. Members can differ in their site and coverage, and their own records have the known errors."], "members": [{"member": "H2O2", "note": "1s of O in OH, bonded to H, and to Si of the surface", "r²SCAN": 536.42, "HSE06": 536.34, "PBEsol": 536.38}, {"member": "N2O", "note": "1s of O, bonded to 2 Si of the surface", "r²SCAN": 535.96, "HSE06": 535.87, "PBEsol": 536.0}], "agreement": {"margin": 0.1, "all methods": {"on_each_member's_sign": {"agree": 2, "disagree": 0}, "on_each_pair's_order": {"agree": 1, "disagree": 0}}, "HSE06 against r²SCAN": {"on_each_member's_sign": {"agree": 2, "disagree": 0}, "on_each_pair's_order": {"agree": 1, "disagree": 0}, "mean_difference": -0.085, "mean_absolute_difference_as_percent_of_the_mean_size": 0.0, "mean_absolute_difference_in_changes_between_members_as_percent_of_their_mean_size": 2.2}, "PBEsol against r²SCAN": {"on_each_member's_sign": {"agree": 2, "disagree": 0}, "on_each_pair's_order": {"agree": 1, "disagree": 0}, "mean_difference": 0.0, "mean_absolute_difference_as_percent_of_the_mean_size": 0.0, "mean_absolute_difference_in_changes_between_members_as_percent_of_their_mean_size": 17.4}}}, {"quantity": "shift of the named atom's line from the free molecule's, in eV", "methods_and_checks": ["Plane-wave PAW DFT in VASP 6.6.1, as the difference of total energies with and without a core hole, corrected on a surface for the hole's periodic images. Each functional takes the same structure, which r²SCAN+rVV10 in our DFT code relaxed, mostly from a learned potential's proposal. Each element's binding energies are tied to one measured line, so the functionals' agreement on their size shows little, and it's their changes between members that test them. The runs have a frozen core, and on our test molecules r²SCAN's 2p shifts of Al, Si, P and S were on average 6 to 7% larger than all-electron PySCF's, by up to 0.6 eV, and some metals' were off by as large a share or more. A small shift whose initial- and final-state parts nearly cancel can be off by a larger one. A member with unlike atoms of an element gives the sort that its note names. Unless the quantity names an element, that atom can be of another element from one member to the next, as the one that binds comes first. Outside metals each face has its own zero, its vacuum level, so a change of binding energy between faces includes that of their potentials, and spectra wouldn't show it as it stands. Members can differ in their site and coverage, and their own records have the known errors."], "members": [{"member": "H2O2", "note": "1s of O in OH, bonded to H, and to Si of the surface; counted from free H2O2's O bonded to H and O", "r²SCAN": -4.46, "HSE06": -4.56, "PBEsol": -4.59}, {"member": "N2O", "note": "1s of O, bonded to 2 Si of the surface; counted from free N2O's O bonded to N", "r²SCAN": -5.85, "HSE06": -5.81, "PBEsol": -5.82}], "agreement": {"margin": 0.1, "all methods": {"on_each_member's_sign": {"agree": 2, "disagree": 0}, "on_each_pair's_order": {"agree": 1, "disagree": 0}}, "HSE06 against r²SCAN": {"on_each_member's_sign": {"agree": 2, "disagree": 0}, "on_each_pair's_order": {"agree": 1, "disagree": 0}, "mean_difference": -0.03, "mean_absolute_difference_as_percent_of_the_mean_size": 1.4, "mean_absolute_difference_in_changes_between_members_as_percent_of_their_mean_size": 10.1}, "PBEsol against r²SCAN": {"on_each_member's_sign": {"agree": 2, "disagree": 0}, "on_each_pair's_order": {"agree": 1, "disagree": 0}, "mean_difference": -0.05, "mean_absolute_difference_as_percent_of_the_mean_size": 1.6, "mean_absolute_difference_in_changes_between_members_as_percent_of_their_mean_size": 11.5}}}, {"quantity": "shift from the substrate's own line, of a surface atom that the species has changed, in eV", "methods_and_checks": ["Plane-wave PAW DFT in VASP 6.6.1, as the difference of total energies with and without a core hole, corrected on a surface for the hole's periodic images. Each functional takes the same structure, which r²SCAN+rVV10 in our DFT code relaxed, mostly from a learned potential's proposal. Each element's binding energies are tied to one measured line, so the functionals' agreement on their size shows little, and it's their changes between members that test them. The runs have a frozen core, and on our test molecules r²SCAN's 2p shifts of Al, Si, P and S were on average 6 to 7% larger than all-electron PySCF's, by up to 0.6 eV, and some metals' were off by as large a share or more. A small shift whose initial- and final-state parts nearly cancel can be off by a larger one. A member with unlike atoms of an element gives the sort that its note names. Unless the quantity names an element, that atom can be of another element from one member to the next, as the one that binds comes first. Outside metals each face has its own zero, its vacuum level, so a change of binding energy between faces includes that of their potentials, and spectra wouldn't show it as it stands. Members can differ in their site and coverage, and their own records have the known errors."], "members": [{"member": "H2O2", "note": "2p3/2 of surface Si bonded to 3 Si, and to O of the species", "r²SCAN": 0.77, "HSE06": 0.75, "PBEsol": 0.67}, {"member": "N2O", "note": "2p3/2 of surface Si bonded to H and 2 Si, and to O of the species", "r²SCAN": 1.03, "HSE06": 0.99, "PBEsol": 0.89}], "agreement": {"margin": 0.1, "all methods": {"on_each_member's_sign": {"agree": 2, "disagree": 0}, "on_each_pair's_order": {"agree": 1, "disagree": 0}}, "HSE06 against r²SCAN": {"on_each_member's_sign": {"agree": 2, "disagree": 0}, "on_each_pair's_order": {"agree": 1, "disagree": 0}, "mean_difference": -0.03, "mean_absolute_difference_as_percent_of_the_mean_size": 3.3, "mean_absolute_difference_in_changes_between_members_as_percent_of_their_mean_size": 7.7}, "PBEsol against r²SCAN": {"on_each_member's_sign": {"agree": 2, "disagree": 0}, "on_each_pair's_order": {"agree": 1, "disagree": 0}, "mean_difference": -0.12, "mean_absolute_difference_as_percent_of_the_mean_size": 13.3, "mean_absolute_difference_in_changes_between_members_as_percent_of_their_mean_size": 15.4}}}]}